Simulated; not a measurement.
{"formula": "Na3TlF7", "space_group": "Cm", "property": "plasma frequency and Fermi velocity", "method": {"name": "r²SCAN", "program": "The DFT code and BoltzTraP2 26.3.1", "known_error": "In our tests on 28 metals, its plasma frequencies missed the measured ones by 13% in the median and were mostly too high, most of all in the magnets Fe and FeSn, at 1.7 and 2.6 times the measured."}, "notes": ["These are the figures of the magnetic order that is given, and can change much with that order.", "The remaining notes are on the crystal's structure and ground state.", "Without a U, r²SCAN can turn an insulating oxide or halide with moments into a metal.", "r²SCAN can give a metal moments that are too large, or that the real one lacks, and can choose the wrong order."], "caution": "Some of these results are doubtful; see the notes after them.", "structure": {"cell": {"a": 8.091, "b": 7.837, "c": 6.139, "beta": 130.03}, "sites": [["Na", "2a", 0, 0, 0], ["Na", "4b", 0.0016, 0.2756, 0.5658], ["Tl", "2a", 0.5658, 0, 0.1289], ["F", "2a", 0.3651, 0, 0.2427], ["F", "2a", 0.6785, 0, 0.8936], ["F", "2a", 0.8995, 0, 0.5309], ["F", "4b", 0.1205, 0.2303, 0.3047], ["F", "4b", 0.3625, 0.2076, 0.8075]], "relaxed_in": "r²SCAN", "starting_structure": "a calculated one from the Alexandria database"}, "values": {"plasma_frequency_eV": null, "rms_fermi_velocity_1e5_m_per_s": null, "resistivity_times_mean_free_path_1e-16_ohm_m2": null, "spin_polarisation_of_current_percent": null}, "ground_state": {"method": "r²SCAN", "program": "dft", "energy_above_hull_meV_per_atom": 47, "magnetic_order": "ferromagnetic", "kind_of_order_is_decided_in_this_method": false}, "notes_on_the_results": {"notes": ["The sums over the Fermi surface are at 300 K, without spin–orbit coupling. The plasma frequency is Drude's, unscreened. All electrons are taken to have one mean free path λ, which isn't calculated. Correlations that make electrons heavier are left out. The figures below failed a check, so they are only a guide, and aren't given as values.", "The plasma frequency is 1.53 eV normal to the ab plane, 0.14 along b and 0.06 along a, with a root mean square of 0.89. The root-mean-square velocity is 2.67 × 10⁵ m/s.", "The resistivity times λ is 64.9 × 10⁻¹⁶ Ω m² normal to the ab plane, 3300 along b and 21000 along a, with a harmonic mean of 190. A product of over 999 isn't given as a value, since it is only rough, and the k-mesh's noise can make it far too low.", "The mean plasma frequency is 0.00 eV for the majority spin and 0.89 eV for the minority spin, which add in squares. In these sums the two spins have 0.00 and 0.06 states per eV and atom. With one relaxation time, the current's spin polarisation is 100%, in favour of the minority spin.", "These figures aren't settled: between the two densest k-meshes that were used, the lowest, the middle and the highest plasma frequency differ by 0.08, 0.02 and 0.10 eV, and their root mean square by 6%.", "A plasma frequency under 0.2 eV may be mostly the k-mesh's noise.", "These figures fail our check of the slopes at some points, where the interpolated ones are about 11% too shallow.", "The remaining notes are on the crystal's structure and ground state.", "The magnetic order is undecided, since the lowest states are too close to rank with confidence."]}, "run_times": {"this_property": ["r²SCAN single point with band energies, 22 runs (11 atoms, 256 k-points, spin-polarised): from 25 s (bands at 793 k-points) to 2.3 min (bands at 792 k-points) on 16 vCPUs, summing to 20 min.", "BoltzTraP2, band interpolation and Boltzmann transport, 4 runs (11 atoms, 2 bands): from 3 s (150 irreducible k-points) to 33 s (2,904 irreducible k-points) on 4 vCPUs, summing to 44 s.", "BoltzTraP2, band interpolation and Boltzmann transport (11 atoms, 2 bands, 7,922 irreducible k-points): 2.6 min on 32 vCPUs (AMD EPYC).", "Together these used 6.7 vCPU-hours."]}}